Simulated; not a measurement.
{"formula": "FeInVF6", "space_group": "C2", "property": "Bader charges", "method": {"name": "r²SCAN+U (U = 2.5 eV on Fe and 1 eV on V), with Bader's analysis of the density", "program": "our DFT code", "known_error": "In our tests on over 100 crystals, our DFT code's and VASP's mean charges of an element differed by 0.01 e in the median, and by about 0.3 e at most, in perchlorates, where our DFT code's match a calculation with all the electrons."}, "notes": ["A Bader charge is not an oxidation state: in a salt it's usually smaller, and in an alloy it also counts how the atoms share the space.", "Our own script averages the atoms' charges, and gives any maximum of the density on a bond between two like atoms of a non-metal or metalloid to those atoms.", "The remaining notes are on the crystal's structure and ground state.", "In our tests on five chlorides and bromides, the gap in r²SCAN with a U was up to 1.5 eV too narrow. We have tested no fluoride, whose gap may be several eV too narrow.", "r²SCAN+U can choose the wrong magnetic order, or give one to a crystal that really has none."], "structure": {"cell": {"a": 5.362, "b": 9.539, "c": 5.838, "beta": 90.71}, "sites": [["Fe", "2a", 0, 0, 0], ["In", "2b", 0, 0.3372, 0.5], ["V", "2a", 0, 0.6722, 0], ["F", "4c", 0.1288, 0.825, 0.8159], ["F", "4c", 0.1807, 0.5278, 0.8192], ["F", "4c", 0.2087, 0.1491, 0.8087]], "relaxed_in": "r²SCAN+U (U = 2.5 eV on Fe and 1 eV on V)", "starting_structure": "a calculated one from the Alexandria database"}, "values": {"mean_charges_e": {"Fe": 1.59, "In": 1.0, "V": 2.11, "F": -0.78}, "mean_basin_volumes_Å3": {"Fe": 10.1, "In": 30.7, "V": 7.9, "F": 16.0}}, "ground_state": {"method": "r²SCAN+U", "program": "our DFT code", "energy_above_hull_meV_per_atom": 59, "magnetic_order": "antiferromagnetic"}, "notes_on_the_results": {"notes": ["The basins leave out 3% of the cell, where the density is under 0.001 electrons per bohr³."]}, "run_times": {"this_property": ["Our DFT code, r²SCAN+U single point with Bader charges (18 atoms, 144 k-points, spin-polarised): 42 s on 16 vCPUs (AMD EPYC)."]}}